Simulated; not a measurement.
{"formula": "Ca6Al2NF", "space_group": "Fm-3m", "property": "Bader charges", "method": {"name": "r²SCAN, with Bader's analysis of the density", "program": "our DFT code", "known_error": "In our tests on over 100 crystals, our DFT code's and VASP's mean charges of an element differed by 0.01 e in the median, and by about 0.3 e at most, in perchlorates, where our DFT code's match a calculation with all the electrons."}, "notes": ["A Bader charge is not an oxidation state: in a salt it's usually smaller, and in an alloy it also counts how the atoms share the space.", "Our own script averages the atoms' charges, and gives any maximum of the density on a bond between two like atoms of a non-metal or metalloid to those atoms.", "Electrons between the atoms, as in an electride, count as an atom's unless the density has a maximum there.", "The remaining notes are on the crystal's structure and ground state.", "r²SCAN can give a metal moments that are too large, or that the real one lacks, and can choose the wrong order."], "caution": "The crystal's structure or ground state is in some doubt; see the notes after the results.", "structure": {"cell": {"a": 9.806}, "sites": [["Ca", "24e", 0.2409, 0, 0], ["Al", "8c", 0.25, 0.25, 0.25], ["N", "4a", 0, 0, 0], ["F", "4b", 0.5, 0.5, 0.5]], "relaxed_in": "r²SCAN", "starting_structure": "a calculated one from the Alexandria database"}, "values": {"mean_charges_e": {"Ca": 1.31, "Al": -2.43, "N": -2.04, "F": -0.94}, "mean_basin_volumes_Å3": {"Ca": 15.5, "Al": 54.4, "N": 18.7, "F": 15.1}}, "ground_state": {"method": "r²SCAN", "program": "our DFT code", "energy_above_hull_meV_per_atom": 1, "magnetic_order": "ferromagnetic", "kind_of_order_is_decided_in_this_method": false}, "notes_on_the_results": {"notes": ["The remaining notes are on the crystal's structure and ground state.", "The magnetic order is undecided, since a rougher run with opposed spins, which are slight within the atomic spheres, ended near or below parallel spins and wasn't followed up."]}, "run_times": {"this_property": ["Our DFT code, r²SCAN single point with Bader charges (10 atoms, 7×7×7 k-mesh, spin-polarised): 31 s on 4 vCPUs (AMD EPYC)."]}}